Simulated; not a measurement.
{"formula": "CoPO4", "space_group": "Pna2_1", "property": "refractive index and optical absorption", "method": {"name": "r²SCAN+U by independent particles, moved to HSE06's gap, without excitons, local fields, phonons or spin–orbit coupling", "program": "dft", "known_error": "We have no test on magnets, and in our tests on 54 other crystals with direct gaps over 1.2 eV, it missed the refractive index measured below the gap by 3% on average."}, "notes": ["In a magnet one shift for all transitions is crude, and those within an ion's own shell, which colour many such crystals, are missing.", "The onsets share the error of HSE06's gap. In our tests on 44 magnetic insulators of 3d metals, HSE06 missed the measured gap, mostly an edge of absorption, by 0.7 eV on average, and was usually too wide.", "Coordinates of k are in the reciprocal axes of the conventional cell.", "The remaining notes are on the crystal's structure and ground state.", "In our tests on oxides, the gap in r²SCAN with a U missed measured ones by 0.5 eV on average, and was about as often too wide as too narrow.", "r²SCAN+U can choose the wrong magnetic order, or give one to a crystal that really has none."], "caution": "The crystal's structure or ground state is in some doubt; see the notes after the results.", "values": {"refractive_index_at_long_wavelengths": 1.78, "electronic_permittivity": 3.16, "refractive_index_at_589_nm": 1.88, "refractive_index_at_589_nm_by_polarisation": {"along a": 1.9, "along b": 1.86, "along c": 1.89}, "birefringence_at_long_wavelengths": 0.03, "birefringence_at_589_nm": 0.042, "abbe_number": 7.4, "onset_of_direct_absorption_at_1_per_μm_eV": 3.07, "onset_above_band_gap_eV": 0.0, "onset_of_direct_absorption_at_10_per_μm_eV": 3.12, "direct_absorption_at_589_nm_per_μm": 0, "efficiency_of_an_ideal_solar_cell_0.5_μm_thick_by_direct_absorption_percent": 3.8}, "structure": {"cell": {"a": 10.43, "b": 5.08, "c": 6.657}, "sites": [["Co", "4a", 0.1527, 0.1667, 0], ["P", "4a", 0.0963, 0.6687, 0.2552], ["O", "4a", 0.0433, 0.2516, 0.7942], ["O", "4a", 0.1028, 0.3708, 0.2166], ["O", "4a", 0.1448, 0.8126, 0.0669], ["O", "4a", 0.1769, 0.7346, 0.4423]], "relaxed_in": "r²SCAN+U (U = 2.3 eV on Co)", "starting_structure": "a calculated one from the Materials Project"}, "ground_state": {"method": "r²SCAN+U", "program": "dft", "energy_above_hull_meV_per_atom": 68, "magnetic_order": "antiferromagnetic"}, "notes_on_the_results": {"notes": ["Every transition is moved up by 1.39 eV, which makes the least direct gap 3.07 eV, as in HSE06. That is also its band gap.", "The transition across r²SCAN+U's least direct gap, at the zone-boundary point k = (0, 0.5, 0), is weak: its Kane energy 2|p|²/m is 0.15 eV, as a mean over polarisations (0.15 along a, 0.00 along b and 0.30 along c). That is summed over the 2 transitions within about 0.03 eV of the lowest. No transition at that point up to 3.0 eV higher has a mean Kane energy of 1 eV. But absorption is strong just above that gap, so the transition across the least direct gap doesn't describe the edge.", "Up to 10 eV, the mean ε₂, smoothed, has peaks of 3.3 at 3.3 eV, 2.4 at 4.6 eV, 2.1 at 5.3 eV and 1.0 at 9.5 eV.", "Sunlight (AM1.5G) offers 1.5 mA/cm² above the band gap of 3.07 eV, of which a film 500 nm thick on a mirror, with no reflection at its front, absorbs 1.5. With only the radiative loss of a perfect absorber with that gap, a film's efficiency would be 3.8%.", "The remaining notes are on the crystal's structure and ground state.", "Another structure of this formula, one from the Materials Project in space group Cmcm, lies 53 meV per atom below the crystal.", "Another structure of this formula, one from the Materials Project in space group Pnma, lies 46 meV per atom below the crystal."]}, "run_times": {"this_property": ["HSE06 single point with band energies (24 atoms, 24 k-points, bands at 5 k-points, spin-polarised): 2.5 min on 16 vCPUs (AMD EPYC).", "r²SCAN+U single point with independent-particle optics, 2 runs (24 atoms, 108 k-points, spin-polarised): 2.1 min (1 k-point for the optics, 55 empty bands) and 14 min (95 empty bands) on 16 vCPUs (AMD EPYC).", "Together these used 5.1 vCPU-hours."]}}